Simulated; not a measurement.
{"formula": "LaSc(AsO4)2", "space_group": "P-3m1", "property": "dielectric response", "method": {"name": "r²SCAN perturbation theory, at 0 K", "program": "dft"}, "notes": ["The indices and the reflectance, at normal incidence, hold well below the gap and above the vibrations, and the polarisability is by Clausius and Mossotti's relation. A single permittivity is a mean over directions, and the single index and the reflectance follow from the mean electronic permittivity. The principal indices are listed lowest first, and the birefringence is their spread.", "Tensors have x along a and y in the plane of a and b, and a Born tensor is that of the atom at its site's listed position, with a row for each direction of the field. An element's sites are numbered in the structure's order.", "The listed frequencies are harmonic, at Γ and transverse, with each degenerate set given once, and a negative one is imaginary. Stability away from Γ wasn't calculated.", "The remaining notes are on the crystal's structure and ground state.", "The gap in r²SCAN is typically 20 to 30% too narrow, by our tests."], "caution": "Some of these results are doubtful; see the notes after them.", "values": {"static_permittivity": null, "electronic_permittivity": 3.35, "ionic_permittivity": null, "refractive_index": 1.83, "principal_refractive_indices": [1.816, 1.836, 1.836], "birefringence": 0.02, "reflectance_below_the_gap": 0.086, "electronic_polarisability_Å3_per_formula_unit": 18.4, "static_permittivity_tensor": null, "electronic_permittivity_tensor": [[3.37, 0, 0], [0, 3.37, 0], [0, 0, 3.3]], "born_charges_e": [{"site": "La", "mean": 4.1, "tensor": [[4.02, 0, 0], [0, 4.02, 0], [0, 0, 4.27]]}, {"site": "Sc", "mean": 4.48, "tensor": [[3.95, 0, 0], [0, 3.95, 0], [0, 0, 5.53]]}, {"site": "As", "mean": 3.73, "tensor": [[4.14, 0, 0], [0, 4.14, 0], [0, 0, 2.91]]}, {"site": "O1", "mean": -1.63, "tensor": [[-1.67, 0, 0], [0, -1.67, 0], [0, 0, -1.57]]}, {"site": "O2", "mean": -2.13, "tensor": [[-2.7, 0.94, 0.61], [0.94, -1.61, -0.35], [0.48, -0.28, -2.08]]}], "infrared_active_frequencies_cm-1": [-97, 151, 160, 252, 311, 370, 391, 397, 822, 868, 915], "permittivity_that_each_adds": null, "other_optical_frequencies_cm-1": [40, 89, 135, 172, 195, 341, 393, 483, 836, 868, 956], "highest_polar_longitudinal_frequency_cm-1": 958}, "structure": {"cell": {"a": 5.409, "c": 6.937}, "sites": [["La", "1a", 0, 0, 0], ["Sc", "1b", 0, 0, 0.5], ["As", "2d", "1/3", "2/3", 0.2207], ["O", "2d", "1/3", "2/3", 0.9804], ["O", "6i", 0.1632, 0.8368, 0.298]], "relaxed_in": "r²SCAN", "starting_structure": "a calculated one from the Alexandria database"}, "ground_state": {"method": "r²SCAN", "program": "dft", "energy_above_hull_meV_per_atom": 85, "magnetic_order": "none"}, "notes_on_the_results": {"notes": ["The static permittivity is too unsure to count as a result. A vibration at Γ is imaginary, at 97i cm⁻¹, so in r²SCAN the crystal would distort, unless zero-point motion or heat holds it. The ions' response holds only at a minimum. Moving the atoms along the vibration at 97i cm⁻¹ would lower the space group to Cm or C2, or further, depending on how its components are combined. From the electrons and the real vibrations alone, the static permittivity would be 8.61 in the plane of a and b and 10.7 along c, with a mean of 9.31. That leaves out a polar vibration that came out imaginary or at zero, so a real crystal's value may be far higher for a field along that vibration's dipole.", "The lowest optical vibration's kinetic energy is 53% O and 41% La, and the highest one's 95% O.", "By site, the lowest vibration's kinetic energy is 44% O1 and 41% La.", "The structure's symmetry forbids piezoelectricity."], "on_the_method": {"known_error": "In our tests against measurements, in r²SCAN, electronic permittivities under 5, in transition metals' compounds, were typically 10% off (4 crystals)."}}, "run_times": {"this_property": ["r²SCAN DFPT Γ-point phonons, permittivity and Born charges with their ground state (12 atoms, 72 k-points, further k-points of its own for the field's response): 40 s on 16 vCPUs (Intel Xeon)."]}}